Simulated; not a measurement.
{"formula": "ZrRhPdZn", "space_group": "F-43m", "property": "Bader charges", "method": {"name": "r²SCAN, with Bader's analysis of the density", "program": "our DFT code", "known_error": "In our tests on over 100 crystals, our DFT code's and VASP's mean charges of an element differed by 0.01 e in the median, and by about 0.3 e at most, in perchlorates, where our DFT code's match a calculation with all the electrons."}, "notes": ["A Bader charge is not an oxidation state: in a salt it's usually smaller, and in an alloy it also counts how the atoms share the space.", "Our own script averages the atoms' charges, and gives any maximum of the density on a bond between two like atoms of a non-metal or metalloid to those atoms.", "Electrons between the atoms, as in an electride, count as an atom's unless the density has a maximum there."], "values": {"mean_charges_e": {"Zr": 1.73, "Rh": -1.07, "Pd": -0.87, "Zn": 0.21}, "mean_basin_volumes_Å3": {"Zr": 12.6, "Rh": 19.5, "Pd": 18.5, "Zn": 12.8}}, "structure": {"cell": {"a": 6.327}, "sites": [["Zr", "4a", 0, 0, 0], ["Rh", "4c", 0.25, 0.25, 0.25], ["Pd", "4d", 0.75, 0.75, 0.75], ["Zn", "4b", 0.5, 0.5, 0.5]], "relaxed_in": "r²SCAN", "starting_structure": "a calculated one from the Alexandria database"}, "ground_state": {"method": "r²SCAN", "program": "our DFT code", "energy_above_hull_meV_per_atom": 56, "magnetic_order": "none"}, "run_times": {"this_property": ["Our DFT code, r²SCAN single point with Bader charges (4 atoms, 15×15×15 k-mesh): 15 s on 4 vCPUs (Intel Xeon)."]}}